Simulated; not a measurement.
{"formula": "Sr2Zn2Al", "space_group": "Immm", "property": "Bader charges", "method": {"name": "r²SCAN, with Bader's analysis of the density", "program": "our DFT code", "known_error": "In our tests on over 100 crystals, our DFT code's and VASP's mean charges of an element differed by 0.01 e in the median, and by about 0.3 e at most, in perchlorates, where our DFT code's match a calculation with all the electrons."}, "notes": ["A Bader charge is not an oxidation state: in a salt it's usually smaller, and in an alloy it also counts how the atoms share the space.", "Our own script averages the atoms' charges, and gives any maximum of the density on a bond between two like atoms of a non-metal or metalloid to those atoms.", "Electrons between the atoms, as in an electride, count as an atom's unless the density has a maximum there."], "values": {"mean_charges_e": {"Sr": 1.25, "Zn": -1.1, "Al": -0.31}, "mean_basin_volumes_Å3": {"Sr": 22.3, "Zn": 29.6, "Al": 28.7}}, "structure": {"cell": {"a": 4.511, "b": 5.839, "c": 10.051}, "sites": [["Sr", "4i", 0, 0, 0.3109], ["Zn", "4g", 0, 0.2374, 0], ["Al", "2b", 0, 0.5, 0.5]], "relaxed_in": "r²SCAN", "starting_structure": "a calculated one from the Alexandria database"}, "ground_state": {"method": "r²SCAN", "program": "our DFT code", "energy_above_hull_meV_per_atom": 0, "magnetic_order": "none"}, "run_times": {"this_property": ["Our DFT code, r²SCAN single point with Bader charges (5 atoms, 768 k-points): 18 s on 4 vCPUs (AMD EPYC)."]}}